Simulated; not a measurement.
{"formula": "BaCaAs2", "space_group": "P-62m", "property": "orbital make-up of the electronic states", "method": {"name": "r²SCAN+rVV10, with Löwdin's projections of the states", "program": "our DFT code", "known_error": "In our tests on 61 crystals, our DFT code and VASP agreed within 0.05 eV on a centre and 1 point on a share nine times in ten, but another choice of orbitals often changes a share by 10 to 60% of itself, and typically moves a centre by 0.1 eV, or by 0.3 for an early metal's d and 0.7 for a metal's p."}, "notes": ["Our DFT code projects the states on free atoms' orbitals, made orthogonal by Löwdin's method, and our own script averages over energy, so counts and shares are approximate.", "A shell's centre is the mean energy of the middle 80% of its filled states, over all its element's atoms, and its marks are the means around their 10% and 90% points. Its count includes its share of the bonds, so a formally empty shell has one too.", "Energies are from the valence-band top, and states are counted down to −17 eV. A shell may have gaps between its marks, so its centre is a mean and needn't be a level. Weight in a distant band can pull a mark far out, and the centre too.", "The shares of the highest filled and the lowest empty state are means over any states that are degenerate with them. Those within 0.3 eV can differ, since a flatter band nearby can outweigh that state.", "The rest of the states lies in shells that aren't named, such as most elements' outer s, or in no orbital, as between the atoms. Most metals' empty p shells aren't projected on, so their neighbours' counts and shares take in part of that weight.", "The empty d shells of Ba and Ca are projected on for the shares, and not for the counts.", "The d shells of Ba and Ca are wide enough to take in part of the neighbours' states, so their weight in the filled states can be too high.", "These states are calculated without spin–orbit coupling, which would split Ba 5p."], "caution": "The crystal's structure or ground state is in some doubt; see the notes after the results.", "structure": {"cell": {"a": 8.212, "c": 6.367}, "sites": [["Ba", "3f", 0.3598, 0, 0], ["Ca", "3g", 0.6858, 0, 0.5], ["As", "2e", 0, 0, 0.2081], ["As", "4h", "1/3", "2/3", 0.3069]], "relaxed_in": "r²SCAN+rVV10", "starting_structure": "a calculated one from the Open Quantum Materials Database"}, "values": {"filled_shells": {"Ba 5p": {"electrons_per_atom": 6.0, "centre_eV": -13.16, "lower_mark_eV": -13.5, "upper_mark_eV": -12.1}, "As 4s": {"electrons_per_atom": 1.8, "centre_eV": -9.93, "lower_mark_eV": -12.1, "upper_mark_eV": -7.9}, "As 4p": {"electrons_per_atom": 4.5, "centre_eV": -1.91, "lower_mark_eV": -4.3, "upper_mark_eV": -0.5}}, "shares_within_0.3_eV_of_the_valence_band_top_percent": {"As 4p": 75, "Ca 3d": 12, "Ba 5d": 11, "the rest": 3}, "shares_within_0.3_eV_of_the_conduction_band_bottom_percent": {"As 4p": 60, "Ca 3d": 18, "As 4s": 10, "Ba 5d": 3, "the rest": 8}, "shares_of_the_highest_filled_state_percent": {"As 4p": 80, "Ca 3d": 9, "Ba 5d": 9, "the rest": 2}, "shares_of_the_lowest_empty_state_percent": {"As 4p": 56, "Ca 3d": 17, "As 4s": 14, "Ba 5d": 2, "the rest": 12}}, "ground_state": {"method": "r²SCAN+rVV10", "program": "our DFT code", "energy_above_hull_meV_per_atom": 36, "magnetic_order": "none"}, "notes_on_the_results": {"notes": ["The highest energy at which Ba 5p holds most of the states is −12.96 eV, and the next band begins 1.20 eV above that.", "The remaining notes are on the crystal's structure and ground state.", "Another structure of this formula, one from OQMD in space group P-6m2, lies 34 meV per atom below the crystal.", "In r²SCAN+rVV10, a gap as narrow as this crystal's is often half the real one, or less."]}, "run_times": {"this_property": ["Our DFT code, r²SCAN+rVV10 single point with density of states, 2 runs (12 atoms, 80 k-points, 576-point k-mesh for the density of states): 34 s each on 16 vCPUs (AMD EPYC).", "Of these, the runs added for the analysis of the shells (methods run: r²SCAN+rVV10) used 9.1 vCPU-minutes.", "Of these, the runs added for the analysis of the band edges (methods run: r²SCAN+rVV10) used 9.1 vCPU-minutes.", "A calculation may also rest on runs that weren't added for it."]}}